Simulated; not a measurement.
{"formula": "Mg2AgAl", "space_group": "Cmcm", "property": "plasma frequency and Fermi velocity", "method": {"name": "r²SCAN", "program": "The DFT code and BoltzTraP2 26.3.1", "known_error": "In our tests on 28 metals, its plasma frequencies missed the measured ones by 13% in the median and were mostly too high, most of all in the magnets Fe and FeSn, at 1.7 and 2.6 times the measured."}, "notes": ["BoltzTraP2 interpolated the bands from 1547 irreducible k-points. The sums over the Fermi surface are at 300 K, without spin–orbit coupling. The plasma frequency is Drude's, unscreened. All electrons are taken to have one mean free path λ, which isn't calculated. Correlations that make electrons heavier are left out."], "structure": {"cell": {"a": 8.425, "b": 6.904, "c": 5.199}, "sites": [["Mg", "8g", 0.1872, 0.3416, 0.25], ["Ag", "4c", 0, 0.6692, 0.25], ["Al", "4a", 0, 0, 0]], "relaxed_in": "r²SCAN", "starting_structure": "a calculated one from the Alexandria database"}, "values": {"plasma_frequency_eV": 5.52, "rms_fermi_velocity_1e5_m_per_s": 9.04, "resistivity_times_mean_free_path_1e-16_ohm_m2": 15.5, "lowest_plasma_frequency_eV": 4.58, "highest_plasma_frequency_eV": 6.1, "resistivity_times_mean_free_path_along_best_axis_1e-16_ohm_m2": 13.0, "resistivity_times_mean_free_path_along_worst_axis_1e-16_ohm_m2": 20.4}, "ground_state": {"method": "r²SCAN", "program": "dft", "energy_above_hull_meV_per_atom": 16, "magnetic_order": "none"}, "notes_on_the_results": {"notes": ["The plasma frequency is 6.10 eV along c, 5.77 along b and 4.58 along a, with a root mean square of 5.52. On their own k-mesh, these sums have 0.27 states per eV and atom at the Fermi level.", "The resistivity times λ is 13.0 × 10⁻¹⁶ Ω m² along c, 14.7 along b and 20.4 along a, with a harmonic mean of 15.5."]}, "run_times": {"this_property": ["r²SCAN single point with band energies (8 atoms, 288 k-points, bands at 96 k-points): 14 s on 4 vCPUs (AMD EPYC).", "r²SCAN single point with band energies, 6 runs (8 atoms, 288 k-points): from 7 s (bands at 320 k-points) to 26 s (bands at 1,547 k-points) on 16 vCPUs (AMD EPYC), summing to 73 s.", "BoltzTraP2, band interpolation and Boltzmann transport, 4 runs (8 atoms, 4 bands): from 8 s (234 irreducible k-points) to 17 s (1,547 irreducible k-points) on 4 vCPUs (AMD EPYC), summing to 42 s.", "Together these used 23 vCPU-minutes."]}}